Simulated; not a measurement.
{"formula": "Ag3CmS3", "space_group": "R-3", "property": "relaxed structure and formation energy", "method": {"name": "r²SCAN", "program": "dft", "known_error": "On compounds of Pa to Cm in our tests, with or without rVV10, it missed over 50 measured formation enthalpies by 0.07 to 0.08 eV per atom and 147 volumes by 2.2% on average."}, "notes": ["DFT took every step of the relaxation. No distortion of lower symmetry was looked for, except any that an order of spins or orbitals brings, so the crystal may be unstable against one.", "The values with spin–orbit coupling rest on a further run, with no atom moved and the spins started along c. All the others leave it out. With Pa to Cm we haven't tested the coupling's effect on the formation energy against measurement, and it can differ much between functionals and between programs.", "The hull is built from a list of measured and predicted phases of these elements, in the same method. Most of those were relaxed by a learned potential and then loosely by DFT, which in a few left the potential's cell as it was.", "In our tests the cohesive energies of 22 transition metals missed by 0.4 eV per atom on average, and a compound carries its elements' errors in proportion.", "In our tests the cohesive energies of Th to Cm missed by up to 1 eV per atom.", "The density takes Cm's mass number as 247.", "Our list of phases has no other structure of this formula, so none was compared.", "Nearly all the compounds of Cm from which the hull is built are copies of like elements' compounds, so a missing competing phase is likelier than usual.", "Curium has no stable isotope, so this crystal is radioactive.", "The gap in r²SCAN is typically 20 to 30% too narrow, by our tests.", "r²SCAN can choose the wrong magnetic order, or give one to a crystal that really has none."], "values": {"formation_energy_eV_per_atom": -0.871, "energy_above_hull_meV_per_atom": 22, "cohesive_energy_eV_per_atom": 3.91, "band_gap_eV": 1.29, "gap_is_direct": true, "least_direct_gap_eV": 1.29, "density_g_per_cm3": 7.17, "volume_Å3_per_atom": 22.07, "magnetic_order": "antiferromagnetic", "kind_of_order_is_decided_in_this_method": true, "net_moment_μB_per_formula_unit": 0.0, "formation_energy_with_spin_orbit_eV_per_atom": -0.859, "band_gap_with_spin_orbit_eV": 1.22, "dimensions_of_bonding": 3, "is_polar": false, "nearest_neighbours_Å": {"Ag–S": 2.61, "Cm–S": 2.81}, "neighbours": {"Ag": "4 S (2 at 2.61, 1 at 2.63 and 1 at 2.71 Å) and 3 Ag (1 at 2.92 and 2 at 3.03 Å) [AgS₄ tetrahedron, angles 101 to 116°]", "Cm": "6 S (3 at 2.81 and 3 at 2.82 Å) [CmS₆ octahedron, angles 84 to 93°]", "S": "4 Ag (2 at 2.61, 1 at 2.63 and 1 at 2.71 Å) and 2 Cm at 2.81 and 2.82 Å"}, "shortest_distances_of_other_pairs_Å": {"Ag–Cm": 3.51}, "lowest_mixture_of_other_formulas": [{"formula": "AgCmS2", "space_group": "P4_12_12", "share_of_atoms": 0.571, "formation_energy_eV_per_atom": -1.468, "structure_is_by_analogy": true}, {"formula": "Ag2S", "space_group": "Cmcm", "share_of_atoms": 0.429, "formation_energy_eV_per_atom": -0.125, "structure_is_from": "the Materials Project"}], "energy_above_that_mixture_meV_per_atom": 22}, "structure": {"cell": {"a": 7.262, "c": 20.298}, "sites": [["Ag", "18f", 0.0047, 0.3153, 0.1238], ["Cm", "6c", 0, 0, 0.3341], ["S", "18f", 0.0028, 0.3546, 0.9239]], "relaxed_in": "r²SCAN", "before_relaxation": {"source": "a guess, made by putting other elements into another crystal's structure, with its cell estimated from like compounds, by learned potentials and a fit to DFT's volumes", "space_group": "R-3", "cell": {"a": 7.294, "c": 20.221}, "sites": [["Ag", "18f", 0.0016, 0.3258, 0.1219], ["Cm", "6c", 0, 0, 0.3339], ["S", "18f", 0.0019, 0.3469, 0.9232]]}}, "notes_on_the_results": {"notes": ["Through its 4 S, Ag shares edges with 3 Ag and 2 Cm, and corners with 6 Ag (Ag–S–Ag 98 to 113°) and 4 Cm. Through its 6 S, Cm shares edges with 6 Ag and 3 Cm, and corners with 12 Ag.", "The formation energy is relative to fcc Ag, antiferromagnetic distorted double hcp Cm and orthorhombic S₈.", "The relaxed crystal is itself among the listed phases, one built by analogy with a form of NdAg₃S₃.", "The band gap is direct, at Γ."]}, "run_times": {"relaxation_and_ground_state": ["r²SCAN single point, 3 runs (14 atoms, spin-polarised): from 60 s to 84 s (both of those: 4×4×4 k-mesh, light settings) on 4 vCPUs (Intel Xeon), summing to 3.6 min.", "r²SCAN single point, 9 runs (spin-polarised): from 21 s (14 atoms, 5×5×5 k-mesh) to 2.0 min (28 atoms, 32 k-points, light settings) on 16 vCPUs (Intel Xeon), summing to 7.6 min.", "r²SCAN relaxation (14 atoms, 4×4×4 k-mesh, spin-polarised, 8 steps): 2.1 min on 16 vCPUs (Intel Xeon).", "r²SCAN single point with band energies, 2 runs (14 atoms, 5×5×5 k-mesh, spin-polarised): 64 s (bands at 3 k-points) and 89 s (bands at 36 k-points) on 16 vCPUs (Intel Xeon).", "r²SCAN single point with band energies (14 atoms, 25 k-points, bands at 8 k-points, spin-polarised): 81 s on 4 vCPUs (Intel Xeon).", "r²SCAN+SOC single point with band energies (14 atoms, 25 k-points, bands at 8 k-points): 2.4 min on 16 vCPUs (Intel Xeon).", "Together these used 4.3 vCPU-hours."]}}